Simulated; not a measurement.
{"formula": "Zn2Ta2VO8", "space_group": "C2/c", "property": "band gap", "method": {"name": "HSE06, without phonons or spin–orbit coupling, but for the values that name the coupling", "program": "dft", "known_error": "In our tests on seven magnetic oxides of Ti or V, HSE06's gap was 0.9 to 2.2 eV wider than the measured one."}, "notes": ["HSE06's band edges were sought on its k-mesh, at points where the ground state's bands lie at or near their edges, and where its own levels pointed to a narrower gap. So a place that symmetry doesn't fix is usually taken from those bands, and is only rough.", "HSE06 can hold up moments and open a false gap in a compound that is really a metal, as many with one d electron or a mixed valence are.", "That is with the moments along c, and is only an estimate, since a magnet's band edges may be other states in the two methods.", "Coordinates of k are in the reciprocal axes of the conventional cell.", "The remaining notes are on the crystal's structure and ground state.", "r²SCAN+U can choose the wrong magnetic order, or give one to a crystal that really has none."], "structure": {"cell": {"a": 19.156, "b": 5.895, "c": 5.232, "beta": 90.27}, "sites": [["Zn", "8f", 0.2194, 0.1527, 0.2659], ["Ta", "8f", 0.1158, 0.3419, 0.7624], ["V", "4e", 0, 0.1408, 0.25], ["O", "8f", 0.0598, 0.1248, 0.907], ["O", "8f", 0.0703, 0.3859, 0.427], ["O", "8f", 0.1795, 0.3976, 0.0634], ["O", "8f", 0.1935, 0.1467, 0.6348]], "relaxed_in": "r²SCAN+U (U = 1 eV on V)", "starting_structure": "a calculated one from the Materials Project"}, "values": {"band_gap_eV": 2.33, "gap_type": "indirect", "valence_top_at": "zone-boundary point k = (0.5, 0.5, −0.5)", "conduction_bottom_at": "near k = (0.09, 0.32, 0.46)", "least_direct_gap_eV": 2.36, "least_direct_gap_at": "near k = (0, 0.4, 0.5)", "band_gap_with_spin_orbit_eV": 2.3, "sizes_of_the_largest_moments_within_atomic_spheres_μB": {"V": 2.21}}, "ground_state": {"method": "r²SCAN+U", "program": "dft", "energy_above_hull_meV_per_atom": 21, "band_gap_eV": 1.52, "band_gap_with_spin_orbit_eV": 1.49, "magnetic_order": "antiferromagnetic"}, "notes_on_the_results": {"notes": ["At their nearest, the two edges' k-points lie 0.24 Å⁻¹ apart.", "The gap with spin–orbit coupling is HSE06's, less the 0.03 eV that the coupling takes from the gap in r²SCAN+U on this structure."]}, "run_times": {"this_property": ["HSE06 single point with band energies (26 atoms, 24 k-points, bands at 4 k-points, spin-polarised): 1.9 min on 16 vCPUs (Intel Xeon)."]}}